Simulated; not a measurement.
{"formula": "Ag3ReBr2Cl6", "space_group": "C2/m", "property": "relaxed structure and formation energy", "method": {"name": "r²SCAN+rVV10", "program": "dft"}, "notes": ["A learned potential took the relaxation's first steps, and DFT finished it. No distortion of lower symmetry was looked for, except any that an order of spins or orbitals brings, so the crystal may be unstable against one.", "The values with spin–orbit coupling rest on a further run, with no atom moved and the spins started along c. All the others leave it out.", "The hull is built from a list of measured and predicted phases of these elements, in the same method. Most of those were relaxed by a learned potential and then loosely by DFT, which in a few left the potential's cell as it was.", "In our tests the cohesive energies of 22 transition metals missed by 0.4 eV per atom on average, and a compound carries its elements' errors in proportion.", "The states at the Fermi level are averaged over about 0.1 eV.", "A label such as Ag1 counts that element's sites, in the structure's order.", "The formation energy is relative to fcc Ag, hcp Re, solid Br₂ and Cl₂ molecules.", "Our list of phases has no other structure of this formula, so none was compared.", "Without a U, r²SCAN+rVV10 can turn an insulating oxide or halide with moments into a metal.", "The magnetic orders were compared without spin–orbit coupling, which is strong on Re, and can change which is lowest.", "r²SCAN+rVV10 can give a metal moments that are too large, or that the real one lacks, and can choose the wrong order."], "values": {"formation_energy_eV_per_atom": -0.699, "energy_above_hull_meV_per_atom": 0, "cohesive_energy_eV_per_atom": 3.06, "band_gap_eV": 0.0, "states_at_fermi_level_per_eV_per_atom": 0.32, "unenhanced_sommerfeld_coefficient_mJ_per_K2_per_mol_of_atoms": 0.75, "density_g_per_cm3": 5.06, "volume_Å3_per_atom": 24.14, "magnetic_order": "ferromagnetic", "kind_of_order_is_decided_in_this_method": true, "net_moment_μB_per_formula_unit": 2.0, "formation_energy_with_spin_orbit_eV_per_atom": -0.692, "band_gap_with_spin_orbit_eV": 0.0, "states_at_fermi_level_with_spin_orbit_per_eV_per_atom": 0.32, "dimensions_of_bonding": 3, "is_polar": false, "nearest_neighbours_Å": {"Re–Cl": 2.33, "Ag–Br": 2.61, "Ag–Cl": 2.75}, "neighbours": {"Ag1": "4 Cl at 2.75 Å and 2 Br at 2.75 Å [AgCl₄Br₂ octahedron, angles 82 to 98°]", "Ag2": "2 Br at 2.61 Å and 4 Cl at 2.82 Å [AgBr₂Cl₄ octahedron, angles 71 to 109°]", "Re": "6 Cl (2 at 2.33 and 4 at 2.35 Å) [ReCl₆ octahedron]", "Br": "3 Ag (2 at 2.61 and 1 at 2.75 Å)", "Cl1": "1 Re at 2.33 Å and 2 Ag at 2.82 Å", "Cl2": "1 Re at 2.35 Å and 2 Ag at 2.75 and 2.82 Å"}, "shortest_distances_of_other_pairs_Å": {"Ag–Ag": 3.61, "Ag–Re": 3.96}, "lowest_mixture_of_other_formulas": [{"formula": "Ag2ReCl6", "space_group": "R-3", "share_of_atoms": 0.562, "formation_energy_eV_per_atom": -0.827, "structure_is_from": "the Materials Project"}, {"formula": "Ag3Br4", "space_group": "C2/m", "share_of_atoms": 0.292, "formation_energy_eV_per_atom": -0.397, "structure_is_by_analogy": true}, {"formula": "ReCl6", "space_group": "R-3", "share_of_atoms": 0.146, "formation_energy_eV_per_atom": -0.808, "structure_is_from": "the Materials Project"}], "energy_above_that_mixture_meV_per_atom": 0}, "structure": {"cell": {"a": 14.086, "b": 7.224, "c": 5.703, "beta": 93.25}, "sites": [["Ag", "2a", 0, 0, 0], ["Ag", "4f", 0.25, 0.25, 0.5], ["Re", "2d", 0, 0.5, 0.5], ["Br", "4i", 0.1813, 0, 0.2073], ["Cl", "4i", 0.3734, 0, 0.7447], ["Cl", "8j", 0.0775, 0.2687, 0.7275]], "relaxed_in": "r²SCAN+rVV10", "before_relaxation": {"source": "a calculated one from the Alexandria database", "space_group": "C2/m", "cell": {"a": 14.439, "b": 7.589, "c": 5.975, "beta": 98.45}, "sites": [["Ag", "2a", 0, 0, 0], ["Ag", "4f", 0.25, 0.25, 0.5], ["Re", "2d", 0, 0.5, 0.5], ["Br", "4i", 0.1745, 0, 0.227], ["Cl", "4i", 0.3793, 0, 0.7217], ["Cl", "8j", 0.0796, 0.2798, 0.729]]}}, "notes_on_the_results": {"notes": ["Through its 2 Br and 4 Cl, Ag1 shares corners with 8 Ag (Ag–Br/Cl–Ag 125 to 127°) and 4 Re. Through its 2 Br and 4 Cl, Ag2 shares edges with 2 Ag and 2 Re, and corners with 4 Ag (Ag–Br/Cl–Ag 125 to 127°). Through its 6 Cl, Re shares edges with 4 Ag, and corners with 4 Ag.", "Its Fermi level lies about 0.5 eV below a gap of about 0.5 eV, with 1 hole between them for every 12 atoms."], "on_the_method": {"known_error": "On compounds with a large volume per atom in our tests, it missed measured formation enthalpies by 0.06 eV per atom and volumes by 1.7% on average. Its competing phases and elements may have used any of our builds. Put on one zero, their energies agreed within 0.13 meV per atom in nine of ten, but about one magnetic run in fifty ended in another state."}}, "run_times": {"relaxation_and_ground_state": ["The learned potential PET-MAD, first guess at the structure, which DFT may not use (12 atoms): 13 s on 4 vCPUs (AMD EPYC).", "r²SCAN+rVV10 single point, 2 runs (12 atoms): 13 s (90 k-points, light settings) and 16 s (30 k-points, spin-polarised) on 4 vCPUs (Intel Xeon).", "r²SCAN+rVV10 single point, 28 runs (spin-polarised): from 6 s (12 atoms, 90 k-points, light settings) to 6.2 min (48 atoms, 120 k-points) on 16 vCPUs (Intel Xeon), summing to 16 min.", "r²SCAN+rVV10 relaxation (12 atoms, 147 k-points, spin-polarised, 7 steps): 33 s on 16 vCPUs (Intel Xeon).", "r²SCAN+rVV10 single point with band energies, 2 runs (12 atoms, 480 k-points, spin-polarised): 40 s (bands at 27 k-points) and 65 s (bands at 205 k-points) on 16 vCPUs (Intel Xeon).", "r²SCAN+rVV10 single point with density of states (12 atoms, 64 k-points, 512-point k-mesh for the density of states, spin-polarised): 28 s on 16 vCPUs (Intel Xeon).", "r²SCAN+rVV10+SOC single point with density of states (12 atoms, 64 k-points, 512-point k-mesh for the density of states): 66 s on 16 vCPUs (Intel Xeon).", "Together these used 5.4 vCPU-hours."]}}